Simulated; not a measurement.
{"material": "amorphous SiO₂/largely crystalline HfO₂ with an oxide layer of 75% Ce and 25% Nb", "family": "dipole layers between amorphous silica and largely crystalline hafnia", "design": {"dopant": "Nb", "codopant": "Ce", "share": 75}, "added_cations_1e14_per_cm2": {"Ce": 5.44, "Nb": 1.81}, "method": "Learned potentials made this structure. NEP89 quenched the two films, and PET-MAD relaxed them, and then, with every mass set to 25 u, melted the middle of the stack at 5000 K, held it at 3200 K for 4.5 ps, cooled it to 1400 K in 9 ps and then to 100 K, and relaxed it. r²SCAN at 500 eV (PAW, Γ point, dipole correction) then relaxed it for up to 12 steps, towards 0.12 eV/Å. Atoms tagged 0 stayed where the potentials put them, and those tagged 2 moved as one body. The undoped stacks' and crystalline oxides' values were calculated beforehand in the DFT code, with the same PAW files. A threshold shift is the vacuum step of a blank, which is the same stack with a layer of HfO₂, less this stack's.", "check_against_measurements": "This method missed its check: for six elements, differences between mean shifts were 0.32 V off, where 0.25 was allowed and predicting no change gives 0.44. That supports a large change's direction, and not its size. The other quantities are unchecked. No measured shift was compared for Ce. No measured shift was compared for Nb.", "limits": "There is no silicon channel, gate metal or fixed charge, and the layer was put at the interface by hand. The potentials have no explicit long-range electrostatics. PET-MAD's energies favour large dipoles more than r²SCAN's do, so it probably exaggerates differences between layers. The slab's free faces can set its gap. The melt's height is fixed by an assumed volume for each oxide, which the added thickness mostly repeats.", "note": "This is one small glass. Its step scatters from glass to glass by 0.6 to 1.2 V, depending on the layer, so only the mean of many is a prediction. A state's shares are as the DFT code divides it among the atoms, and another division would give other shares.", "zero_of_the_shifts": "The blank only adds HfO₂ to HfO₂, which should shift nothing, yet its vacuum step lies 0.26 ± 0.05 V from that of the stack with no layer, for an unknown cause. So the zero of these shifts is unsure by about that much, and those from the blank were mostly more negative than the measured ones.", "threshold_shift_of_all_cells_V": {"mean": -0.548, "standard_error": 0.058, "cells": 121, "mean_from_the_stack_with_no_layer": -0.285}, "r2SCAN": {"vacuum_step_hafnia_less_silica_eV": -1.115, "slab_gap_eV": 1.099, "highest_filled_state_shares": {"Si": 0.0, "O": 0.96, "Hf": 0.04, "Ce": 0.0, "Nb": 0.0}, "lowest_empty_state_shares": {"Si": 0.0, "O": 0.04, "Hf": 0.0, "Ce": 0.96, "Nb": 0.0}, "threshold_shift_V": -1.027, "largest_force_left_eV_per_angstrom": 0.094, "dopants": {"Ce": {"effective_coordination_number": 4.95, "oxygen_bond_angstrom": 2.231, "share_of_its_oxygens_on_Si": 0.52, "share_of_its_oxygens_on_Hf": 0.41}, "Nb": {"effective_coordination_number": 4.83, "oxygen_bond_angstrom": 1.918, "share_of_its_oxygens_on_Si": 0.4, "share_of_its_oxygens_on_Hf": 0.3}}, "Si_O_Si_bridges": 34, "oxygens_on_one_Si": 28, "O_O_bonds": 0}, "structure_from_the_learned_potentials": {"cell_angstrom": [10.5, 10.5, 30.0], "elements": "Si Si O O O Si O Si Si O O Si O O Si O O O O O O Si O O Si Si Si Si O O O Si O O O O Si O Si O O O O O Si O O O Si O O Si O Si O O Si O O O Si O Si O O O O O Si O Si O Hf O Hf O O O O O O O O O Hf Hf Hf Hf O O O O O O O Hf Hf Hf O O O O O Hf Hf O O O O Hf O Hf O O O Hf O Hf Hf O Hf O O Hf O O O O Hf Hf Hf O Hf O O O O O Hf O Hf O O O O O Ce Nb O Ce O O O O Ce O O O O Ce O Ce Ce Nb O O O O O", "tags": "1101001110111000010010110100001001100010000000110111110001011111001110111111111111212121212221121122212222212222121221221212122121211121211112221111111111111111111111111", "positions_angstrom": [[10.257, 8.027, 12.789], [5.641, 7.463, 9.782], [6.332, 1.3, 5.436], [7.504, 2.037, 14.031], [5.314, 8.679, 8.643], [4.929, 1.329, 6.289], [5.168, 1.665, 12.102], [8.409, 4.295, 10.753], [1.945, 6.92, 14.505], [9.841, 3.925, 7.163], [3.816, 4.152, 11.871], [8.788, 2.855, 13.376], [1.15, 3.606, 11.746], [1.359, 10.039, 5.682], [8.41, 9.022, 7.63], [3.289, 8.158, 5.862], [5.456, 6.79, 6.659], [9.874, 4.984, 10.635], [3.045, 9.826, 7.875], [9.927, 9.384, 7.201], [4.373, 6.498, 10.216], [8.284, 3.799, 7.624], [2.725, 1.801, 11.15], [10.206, 9.561, 13.341], [10.483, 0.13, 6.327], [8.3, 8.804, 17.22], [7.74, 1.018, 6.21], [6.879, 6.454, 7.353], [4.402, 2.863, 6.369], [0.426, 1.409, 7.197], [1.65, 10.385, 14.784], [3.821, 6.833, 6.642], [3.861, 0.31, 5.599], [5.831, 3.622, 17.985], [4.424, 8.628, 18.906], [8.003, 7.577, 7.025], [0.567, 2.962, 7.589], [3.082, 6.84, 8.12], [0.748, 4.197, 10.288], [7.867, 2.301, 7.196], [8.279, 9.181, 9.222], [9.19, 0.723, 5.456], [6.716, 6.516, 8.972], [3.444, 5.372, 6.015], [4.472, 10.071, 8.648], [1.948, 3.514, 7.014], [10.19, 2.193, 13.816], [4.29, 10.44, 10.198], [2.856, 9.693, 6.245], [2.71, 2.456, 16.379], [8.501, 2.934, 11.742], [3.309, 5.743, 9.274], [7.153, 5.061, 11.38], [7.23, 4.405, 17.745], [8.104, 3.951, 9.216], [0.556, 2.949, 9.207], [3.469, 4.04, 6.965], [1.251, 7.453, 13.11], [7.447, 10.14, 6.992], [9.525, 9.837, 17.519], [3.4, 4.81, 17.72], [3.577, 7.185, 14.661], [2.647, 3.125, 12.156], [9.055, 7.296, 13.589], [3.98, 4.497, 8.47], [5.157, 0.792, 7.823], [1.885, 5.275, 9.871], [7.959, 9.858, 11.761], [3.963, 0.767, 11.534], [7.414, 4.981, 6.928], [9.101, 9.475, 10.646], [9.846, 8.092, 11.203], [5.681, 7.097, 19.082], [9.398, 8.666, 20.853], [7.608, 9.587, 20.473], [1.865, 5.154, 17.332], [8.238, 0.728, 19.544], [7.397, 8.62, 18.604], [2.702, 10.426, 17.119], [1.74, 5.304, 14.476], [3.799, 0.911, 19.345], [9.315, 3.684, 21.024], [2.39, 9.554, 24.556], [5.96, 0.29, 20.543], [2.388, 2.87, 23.03], [2.23, 1.704, 18.275], [5.887, 8.118, 23.036], [7.482, 4.496, 20.546], [4.138, 6.715, 22.55], [5.978, 8.307, 20.885], [9.389, 9.55, 24.561], [7.637, 9.237, 22.743], [2.387, 1.494, 24.503], [5.736, 10.293, 14.244], [3.223, 10.4, 12.696], [4.14, 0.204, 24.128], [0.283, 6.401, 17.541], [9.545, 1.578, 18.272], [2.388, 6.744, 24.506], [0.638, 9.237, 22.74], [0.641, 6.716, 22.549], [7.525, 9.488, 15.945], [0.638, 3.987, 22.738], [5.888, 2.87, 23.03], [7.639, 0.203, 24.129], [2.386, 4.302, 24.557], [7.636, 6.717, 22.55], [10.294, 5.695, 19.258], [4.137, 1.466, 22.546], [7.638, 5.454, 24.129], [0.64, 1.465, 22.545], [9.388, 2.869, 23.03], [0.574, 2.921, 18.848], [5.889, 4.298, 24.56], [8.069, 1.537, 16.815], [4.138, 5.454, 24.131], [7.639, 1.465, 22.546], [0.963, 9.716, 16.605], [0.639, 5.453, 24.128], [9.388, 6.74, 24.503], [0.698, 9.101, 20.044], [4.138, 3.988, 22.742], [6.094, 3.073, 20.784], [9.388, 8.119, 23.034], [2.42, 8.8, 20.924], [4.141, 9.24, 22.739], [9.388, 1.489, 24.499], [0.456, 1.326, 16.815], [2.389, 8.12, 23.033], [4.205, 9.729, 20.432], [0.639, 0.204, 24.126], [2.401, 3.117, 20.984], [3.816, 4.645, 20.58], [0.784, 0.394, 19.28], [5.888, 9.548, 24.564], [5.58, 7.029, 16.97], [9.389, 4.3, 24.558], [2.188, 5.616, 20.635], [8.52, 5.948, 15.055], [3.377, 3.508, 18.72], [0.682, 4.266, 20.411], [5.889, 1.488, 24.498], [7.639, 3.988, 22.74], [5.885, 6.739, 24.505], [4.146, 4.823, 16.306], [6.682, 6.951, 14.489], [0.881, 0.596, 12.578], [6.935, 0.81, 15.489], [5.428, 4.7, 14.158], [1.114, 3.532, 15.421], [7.253, 4.898, 16.236], [5.417, 1.218, 16.446], [7.347, 5.681, 18.782], [10.032, 5.079, 16.134], [3.57, 0.661, 15.019], [2.504, 2.475, 13.662], [8.195, 3.377, 18.639], [4.066, 5.847, 18.782], [1.188, 7.677, 15.762], [5.966, 1.748, 18.92], [8.674, 4.391, 13.842], [6.861, 8.68, 13.06], [5.861, 3.717, 12.494], [5.09, 6.218, 15.397], [6.102, 8.004, 11.225], [5.72, 5.612, 20.668], [8.942, 7.374, 16.743], [0.949, 8.227, 18.285], [10.254, 0.123, 10.753]]}, "structure_after_r2SCAN": {"cell_angstrom": [10.5, 10.5, 30.0], "elements": "Si Si O O O Si O Si Si O O Si O O Si O O O O O O Si O O Si Si Si Si O O O Si O O O O Si O Si O O O O O Si O O O Si O O Si O Si O O Si O O O Si O Si O O O O O Si O Si O Hf O Hf O O O O O O O O O Hf Hf Hf Hf O O O O O O O Hf Hf Hf O O O O O Hf Hf O O O O Hf O Hf O O O Hf O Hf Hf O Hf O O Hf O O O O Hf Hf Hf O Hf O O O O O Hf O Hf O O O O O Ce Nb O Ce O O O O Ce O O O O Ce O Ce Ce Nb O O O O O", "tags": "1101001110111000010010110100001001100010000000110111110001011111001110111111111111212121212221121122212222212222121221221212122121211121211112221111111111111111111111111", "positions_angstrom": [[10.25, 7.935, 12.689], [5.639, 7.464, 9.765], [6.332, 1.3, 5.436], [7.452, 2.004, 13.873], [5.314, 8.679, 8.643], [4.929, 1.329, 6.289], [5.146, 1.613, 12.059], [8.442, 4.331, 10.728], [1.921, 6.846, 14.347], [9.841, 3.925, 7.163], [3.765, 4.115, 11.807], [8.775, 2.771, 13.254], [1.116, 3.577, 11.726], [1.359, 10.039, 5.682], [8.41, 9.022, 7.63], [3.289, 8.158, 5.862], [5.456, 6.79, 6.659], [9.897, 5.019, 10.612], [3.045, 9.826, 7.875], [9.927, 9.384, 7.201], [4.38, 6.494, 10.218], [8.284, 3.799, 7.624], [2.699, 1.76, 11.122], [10.178, 9.452, 13.279], [10.483, 0.13, 6.327], [8.257, 8.744, 17.013], [7.74, 1.018, 6.21], [6.879, 6.454, 7.353], [4.402, 2.863, 6.369], [0.426, 1.409, 7.197], [1.602, 10.349, 14.661], [3.821, 6.833, 6.642], [3.861, 0.31, 5.599], [5.764, 3.58, 17.819], [4.375, 8.574, 18.647], [8.003, 7.577, 7.025], [0.567, 2.962, 7.589], [3.082, 6.84, 8.12], [0.751, 4.202, 10.272], [7.867, 2.301, 7.196], [8.279, 9.181, 9.222], [9.19, 0.723, 5.456], [6.716, 6.516, 8.972], [3.444, 5.372, 6.015], [4.472, 10.071, 8.648], [1.948, 3.514, 7.014], [10.139, 2.032, 13.688], [4.269, 10.404, 10.192], [2.856, 9.693, 6.245], [2.631, 2.41, 16.269], [8.49, 2.913, 11.632], [3.312, 5.746, 9.273], [7.223, 5.121, 11.392], [7.173, 4.33, 17.562], [8.104, 3.951, 9.216], [0.556, 2.949, 9.207], [3.469, 4.04, 6.965], [1.261, 7.384, 12.94], [7.447, 10.14, 6.992], [9.472, 9.768, 17.349], [3.355, 4.732, 17.527], [3.559, 7.07, 14.447], [2.607, 3.088, 12.119], [9.084, 7.167, 13.487], [3.98, 4.497, 8.47], [5.157, 0.792, 7.823], [1.89, 5.273, 9.866], [7.978, 9.884, 11.739], [3.934, 0.726, 11.513], [7.414, 4.981, 6.928], [9.093, 9.455, 10.619], [9.805, 8.044, 11.121], [5.623, 7.029, 18.837], [9.303, 8.557, 20.617], [7.532, 9.502, 20.261], [1.814, 5.09, 17.18], [8.145, 0.644, 19.327], [7.318, 8.572, 18.364], [2.654, 10.384, 16.968], [1.656, 5.241, 14.342], [3.75, 0.836, 19.164], [9.243, 3.576, 20.788], [2.311, 9.402, 24.303], [5.884, 0.204, 20.342], [2.309, 2.718, 22.778], [2.161, 1.665, 18.18], [5.809, 7.967, 22.783], [7.421, 4.45, 20.357], [4.059, 6.563, 22.297], [5.904, 8.212, 20.64], [9.311, 9.398, 24.308], [7.559, 9.085, 22.49], [2.309, 1.342, 24.25], [5.689, 10.242, 14.114], [3.199, 10.345, 12.656], [4.061, 0.052, 23.875], [0.254, 6.356, 17.414], [9.487, 1.521, 18.116], [2.31, 6.592, 24.253], [0.56, 9.085, 22.487], [0.562, 6.564, 22.296], [7.508, 9.424, 15.712], [0.559, 3.835, 22.485], [5.81, 2.718, 22.778], [7.561, 0.051, 23.876], [2.307, 4.15, 24.304], [7.558, 6.565, 22.297], [10.225, 5.667, 19.118], [4.058, 1.314, 22.294], [7.56, 5.302, 23.876], [0.562, 1.313, 22.292], [9.31, 2.718, 22.777], [0.5, 2.894, 18.642], [5.811, 4.146, 24.307], [8.053, 1.456, 16.61], [4.059, 5.302, 23.878], [7.561, 1.314, 22.293], [0.91, 9.65, 16.47], [0.56, 5.301, 23.875], [9.31, 6.588, 24.25], [0.613, 9.052, 19.897], [4.06, 3.836, 22.49], [6.013, 3.009, 20.567], [9.31, 7.968, 22.782], [2.358, 8.706, 20.686], [4.063, 9.088, 22.486], [9.31, 1.338, 24.246], [0.403, 1.256, 16.668], [2.311, 7.968, 22.78], [4.141, 9.62, 20.209], [0.561, 0.052, 23.874], [2.316, 3.0, 20.718], [3.78, 4.566, 20.38], [0.706, 0.338, 19.118], [5.809, 9.396, 24.312], [5.546, 6.941, 16.74], [9.31, 4.148, 24.305], [2.154, 5.526, 20.433], [8.5, 5.856, 14.938], [3.347, 3.438, 18.528], [0.614, 4.208, 20.233], [5.811, 1.336, 24.245], [7.56, 3.836, 22.488], [5.807, 6.587, 24.253], [4.076, 4.737, 16.099], [6.67, 6.856, 14.31], [0.876, 0.498, 12.513], [6.894, 0.774, 15.32], [5.469, 4.573, 14.009], [1.021, 3.474, 15.309], [7.204, 4.782, 16.042], [5.38, 1.189, 16.294], [7.31, 5.621, 18.57], [9.987, 4.999, 16.059], [3.519, 0.647, 14.965], [2.465, 2.431, 13.614], [8.127, 3.289, 18.432], [4.016, 5.784, 18.567], [1.182, 7.629, 15.596], [5.893, 1.685, 18.76], [8.815, 4.289, 13.768], [6.9, 8.643, 13.027], [5.844, 3.683, 12.275], [5.054, 6.096, 15.195], [6.115, 8.02, 11.194], [5.669, 5.542, 20.445], [8.913, 7.311, 16.562], [0.892, 8.19, 18.13], [10.284, 0.064, 10.694]]}, "run_times": ["melt and quench of 2 cells with the learned potential PET-MAD, 64 runs (169 atoms): 2,095 to 5,695 s each on 4 vCPUs (AMD EPYC, Intel Xeon).", "r²SCAN relaxation, 127 runs (169 atoms): 546 to 6,864 s each on 16 vCPUs (AMD EPYC, Intel Xeon).", "HSE06 single point, 4 runs (169 atoms): 672 to 1,962 s each on 16 vCPUs (AMD EPYC, Intel Xeon).", "r²SCAN relaxation, with no result as it passed its time limit: 21,604 s on 16 vCPUs (Intel Xeon)."]}